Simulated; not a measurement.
{"formula": "Mg3ZrPt4", "space_group": "Pmma", "property": "relaxed structure and formation energy", "method": {"name": "r²SCAN", "program": "our DFT code", "known_error": "On alloys and other crystals with few anions or none in our tests, it missed measured formation enthalpies by 0.05 eV per atom and volumes by 1.5% on average. Its competing phases and elements may have used any of our builds. Put on one zero, their energies agreed within 0.13 meV per atom in nine of ten, but about one magnetic run in fifty ended in another state."}, "notes": ["A learned potential took the relaxation's first steps, and DFT finished it. No distortion of lower symmetry was looked for, except any that an order of spins or orbitals brings, so the crystal may be unstable against one.", "The values with spin–orbit coupling rest on a further run, with no atom moved. All the others leave it out. In our tests on six compounds, our DFT code and VASP differed by 0.01 eV per atom on average in the coupling's effect on the formation energy.", "The hull is built from a list of measured and predicted phases of these elements, in the same method. Most of those were relaxed by a learned potential and then loosely by DFT, which in a few left the potential's cell as it was.", "In our tests the cohesive energies of 22 transition metals missed by 0.4 eV per atom on average, and a compound carries its elements' errors in proportion.", "The states at the Fermi level are averaged over about 0.1 eV.", "A label such as Mg1 counts that element's sites, in the structure's order.", "The formation energy is relative to hcp Mg, ω-Zr (lower in r²SCAN than its usual form) and fcc Pt.", "Our list of phases has no other structure of this formula, so none was compared."], "values": {"formation_energy_eV_per_atom": -0.979, "energy_above_hull_meV_per_atom": 7, "cohesive_energy_eV_per_atom": 5.17, "band_gap_eV": 0.0, "states_at_fermi_level_per_eV_per_atom": 0.26, "unenhanced_sommerfeld_coefficient_mJ_per_K2_per_mol_of_atoms": 0.61, "density_g_per_cm3": 11.96, "volume_Å3_per_atom": 16.39, "magnetic_order": "none", "formation_energy_with_spin_orbit_eV_per_atom": -0.948, "band_gap_with_spin_orbit_eV": 0.0, "states_at_fermi_level_with_spin_orbit_per_eV_per_atom": 0.25, "dimensions_of_bonding": 3, "is_polar": false, "nearest_neighbours_Å": {"Mg–Pt": 2.73, "Zr–Pt": 2.81}, "neighbours": {"Mg1": "8 Pt (4 at 2.77 and 4 at 2.78 Å), 2 Zr at 2.97 Å and 2 Mg at 3.09 Å [cuboctahedron]", "Mg2": "8 Pt (2 at 2.76, 4 at 2.77 and 2 at 2.79 Å) and 4 Mg (2 at 2.97 and 2 at 3.09 Å) [anticuboctahedron]", "Mg3": "8 Pt (2 at 2.73, 4 at 2.79 and 2 at 2.90 Å), 2 Mg at 2.97 Å and 2 Zr at 3.15 Å", "Zr": "8 Pt at 2.81 Å and 4 Mg (2 at 2.97 and 2 at 3.15 Å)", "Pt1": "6 Mg (2 at 2.77, 2 at 2.78 and 2 at 2.79 Å), 2 Zr at 2.81 Å and 4 Pt (1 at 2.91, 1 at 3.03 and 2 at 3.08 Å) [cuboctahedron]", "Pt2": "6 Mg at 2.73 to 2.90 Å, 2 Zr at 2.81 Å and 4 Pt (1 at 2.89, 1 at 3.05 and 2 at 3.08 Å) [anticuboctahedron]"}, "lowest_mixture_of_other_formulas": [{"formula": "MgPt", "space_group": "P4/mmm", "share_of_atoms": 0.75, "formation_energy_eV_per_atom": -0.912, "structure_is_by_analogy": true}, {"formula": "ZrPt", "space_group": "Cmcm", "share_of_atoms": 0.25, "formation_energy_eV_per_atom": -1.207, "structure_is_from": "the Materials Project"}], "energy_above_that_mixture_meV_per_atom": 7}, "structure": {"cell": {"a": 9.324, "b": 5.941, "c": 4.734}, "sites": [["Mg", "2a", 0, 0, 0], ["Mg", "2e", 0.25, 0, 0.4288], ["Mg", "2f", 0.25, 0.5, 0.4476], ["Zr", "2b", 0, 0.5, 0], ["Pt", "4h", 0, 0.2447, 0.5], ["Pt", "4k", 0.25, 0.2436, 0.9251]], "relaxed_in": "r²SCAN", "before_relaxation": {"source": "a calculated one from the Alexandria database", "space_group": "Pmma", "cell": {"a": 9.414, "b": 5.934, "c": 4.798}, "sites": [["Mg", "2a", 0, 0, 0], ["Mg", "2e", 0.25, 0, 0.4206], ["Mg", "2f", 0.25, 0.5, 0.4396], ["Zr", "2b", 0, 0.5, 0], ["Pt", "4h", 0, 0.2449, 0.5], ["Pt", "4k", 0.25, 0.2439, 0.9175]]}}, "notes_on_the_results": {"notes": ["The relaxed crystal is itself among the listed phases, one from Alexandria.", "No lower state came from starting with parallel or opposed spins.", "Its electrons could fill whole bands, but these overlap the next by at least 1.59 eV."]}, "run_times": {"relaxation_and_ground_state": ["The learned potential PET-MAD, first guess at the structure, which DFT may not use (16 atoms): 13 s on 4 vCPUs (Intel Xeon).", "Our DFT code, r²SCAN single point, 4 runs (16 atoms): from 12 s (120 k-points, light settings) to 16 s (36 k-points, spin-polarised) on 4 vCPUs (AMD EPYC), summing to 53 s.", "Our DFT code, r²SCAN single point, 9 runs: from 8 s (16 atoms, 120 k-points, spin-polarised, light settings) to 42 s (32 atoms, 60 k-points, spin-polarised, light settings) on 16 vCPUs, summing to 2.7 min.", "Our DFT code, r²SCAN relaxation, 2 runs (16 atoms): 14 s (144 k-points, 6 steps) and 19 s (336 k-points, 4 steps) on 16 vCPUs (AMD EPYC).", "Our DFT code, r²SCAN single point with band energies (16 atoms, 180 k-points, bands at 183 k-points): 19 s on 16 vCPUs (AMD EPYC).", "Our DFT code, r²SCAN single point with density of states (16 atoms, 90 k-points, 720-point k-mesh for the density of states): 11 s on 16 vCPUs (AMD EPYC).", "Our DFT code, r²SCAN+SOC single point with density of states (16 atoms, 90 k-points, 720-point k-mesh for the density of states): 39 s on 16 vCPUs (AMD EPYC).", "Together these used 75 vCPU-minutes."]}}